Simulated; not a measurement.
{"formula": "Bi6GeSe10", "space_group": "R-3m", "property": "effective masses", "method": {"name": "r²SCAN+rVV10 without spin–orbit coupling or phonons, as the bare bands' conductivity masses, averaged over each edge's carriers at 300 K", "program": "The DFT code and BoltzTraP2 26.3.1", "known_error": "In our tests on two lead chalcogenides, of whose gaps spin–orbit coupling takes much, masses without it were about four times the measured ones or more."}, "notes": ["A carrier's mass is the harmonic mean over directions.", "The distance to the next band is the least at one k-point, among the states within 0.1 eV of the edge.", "Coordinates of k are in the reciprocal axes of the conventional cell.", "The remaining notes are on the crystal's structure and ground state.", "The ground state's band edges weren't searched for again with spin–orbit coupling, so its gap with that may be too wide. The ground state's two gaps alone don't show whether spin–orbit coupling has inverted the bands.", "Without spin–orbit coupling, the gap in r²SCAN+rVV10 of a compound of Pb, Bi or Po can be far wider than the real one, as it is in PbTe and Bi₂Te₃.", "With spin–orbit coupling a gap in r²SCAN+rVV10 is usually too narrow, unless the bands are inverted, so it needn't be nearer the real one than the gap without."], "caution": "Some of these results are doubtful; see the notes after them.", "values": {"electron_mass_mₑ": 0.19, "electron_masses_by_direction_mₑ": {"in the ab plane": 0.14, "along c": 0.91}, "electron_density_of_states_mass_mₑ": 0.22, "effective_density_of_conduction_states_at_300_K_per_cm3": 2.5e+18, "conduction_bottom_at": "zone-boundary point k = (0, 0, 1.5)", "distance_to_the_next_conduction_band_eV": 0.01, "hole_mass_mₑ": 0.38, "hole_masses_by_direction_mₑ": {"in the ab plane": 0.29, "along c": 0.95}, "hole_density_of_states_mass_mₑ": 0.35, "effective_density_of_valence_states_at_300_K_per_cm3": 5.1e+18, "valence_top_at": "zone-boundary point k = (0, 0, 1.5)", "distance_to_the_next_valence_band_eV": 0.03}, "structure": {"cell": {"a": 4.123, "c": 97.744}, "sites": [["Ge", "3a", 0, 0, 0], ["Bi", "6c", 0, 0, 0.2367], ["Bi", "6c", 0, 0, 0.2974], ["Bi", "6c", 0, 0, 0.4697], ["Se", "6c", 0, 0, 0.0519], ["Se", "6c", 0, 0, 0.1165], ["Se", "6c", 0, 0, 0.181], ["Se", "6c", 0, 0, 0.3492], ["Se", "6c", 0, 0, 0.4139]], "relaxed_in": "r²SCAN+rVV10", "starting_structure": "a guess, made by putting other elements into a known structure and scaling its cell"}, "ground_state": {"method": "r²SCAN+rVV10", "program": "dft", "energy_above_hull_meV_per_atom": 12, "magnetic_order": "none"}, "notes_on_the_results": {"notes": ["Spin–orbit coupling, which is left out, takes much of HSE06's gap, so the real masses may be far from these, and even several times lighter.", "Spin–orbit coupling may invert these bands, which would make these masses false."]}, "run_times": {"this_property": ["r²SCAN+rVV10 single point with band energies, 6 runs (17 atoms, 64 k-points): from 9 s (bands at 14 k-points) to 64 s (bands at 320 k-points) on 16 vCPUs (AMD EPYC), summing to 3.7 min.", "BoltzTraP2, band interpolation and Boltzmann transport (17 atoms, 7 bands, 375 irreducible k-points): 7 s on 4 vCPUs (Intel Xeon).", "Together these used 60 vCPU-minutes."]}}